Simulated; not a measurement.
{"formula": "Li3CrNp2Se6", "space_group": "C2/m", "property": "refractive index and optical absorption", "method": {"name": "r²SCAN by independent particles, moved to HSE06's gap, without excitons, local fields, phonons or spin–orbit coupling", "program": "dft", "known_error": "In our test on PbTe, whose gap spin–orbit coupling nearly closes, this method falsely made it a solar cell of 28% efficiency."}, "notes": ["Spin–orbit coupling, which is left out, splits a partly filled f shell, and may change the gap and this spectrum markedly.", "HSE06 can open a false gap in a magnetic chalcogenide, pnictide or intermetallic compound of V, Cr, Fe, Co or Ni that is really a metal, or make a real gap far too wide: in one of our tests three times the measured one.", "The onsets share the error of HSE06's gap. We have no test on such magnets, and in our tests on four magnetic dioxides of actinides HSE06 missed the measured gap by 0.3 eV on average.", "Coordinates of k are in the reciprocal axes of the conventional cell.", "The remaining notes are on the crystal's structure and ground state.", "A partly filled 5f shell has several states in r²SCAN, and a calculation can end in one that is up to 0.1 eV per atom above the lowest, with another gap and another ranking of the magnetic orders.", "The ground state's moments on neptunium are the spins alone, without the orbital moments that spin–orbit coupling brings. The real moments on neptunium, and their order, may be quite different, or they may vanish.", "r²SCAN puts the filled 5f levels of neptunium too high and the empty ones too low, so the real gap may be much wider than r²SCAN's.", "With spin–orbit coupling a gap in r²SCAN is usually too narrow, so it needn't be nearer the real one than the gap without.", "r²SCAN can choose the wrong magnetic order, or give one to a crystal that really has none."], "caution": "Some of these results are doubtful; see the notes after them.", "values": {"refractive_index_at_long_wavelengths": 2.91, "electronic_permittivity": 8.47, "refractive_index_at_589_nm": 2.29, "refractive_index_at_589_nm_by_polarisation": {"along b": 1.83, "nearly perpendicular to the bc plane": 2.53, "at 6° from c": 2.49}, "birefringence_at_long_wavelengths": 0.636, "birefringence_at_589_nm": 0.705, "abbe_number": null, "onset_of_direct_absorption_at_1_per_μm_eV": 1.2, "onset_above_band_gap_eV": 0.36, "onset_of_direct_absorption_at_10_per_μm_eV": 1.34, "direct_absorption_at_589_nm_per_μm": 13, "efficiency_of_an_ideal_solar_cell_0.5_μm_thick_by_direct_absorption_percent": 20.3}, "structure": {"cell": {"a": 7.038, "b": 12.084, "c": 6.82, "beta": 109.13}, "sites": [["Li", "2a", 0, 0, 0], ["Li", "4g", 0, 0.3534, 0], ["Cr", "2d", 0, 0.5, 0.5], ["Np", "4h", 0, 0.1717, 0.5], ["Se", "4i", 0.2735, 0, 0.737], ["Se", "8j", 0.2345, 0.3492, 0.7497]], "relaxed_in": "r²SCAN", "starting_structure": "a calculated one from the Alexandria database"}, "ground_state": {"method": "r²SCAN", "program": "dft", "energy_above_hull_meV_per_atom": 51, "magnetic_order": "ferromagnetic", "kind_of_order_is_decided_in_this_method": false}, "notes_on_the_results": {"notes": ["Spin–orbit coupling takes much of r²SCAN's gap, so this spectrum, which lacks it, may be far from the real one.", "Every transition is moved up by 0.81 eV, which makes the least direct gap 1.15 eV, as in HSE06. The band gap in HSE06 is 0.84 eV, and without phonons nothing is absorbed between the two.", "The transition across r²SCAN's least direct gap, at a point near k = (0.26, 0, −0.24), is forbidden or nearly so: its Kane energy 2|p|²/m is under 0.01 eV. No transition at that point up to 3.0 eV higher has a mean Kane energy of 1 eV.", "Some polarisation reaches 1 per μm at 1.18 eV, and at 1.34 eV all of them do, a spread of 0.16 eV. The first polarisation lies at 9° from a and the last perpendicular to the ab plane, 84° apart.", "Up to 8 eV, the mean ε₂, smoothed by 0.1 eV, has peaks of 7.0 at 1.5 eV, 4.1 at 3.1 eV and 7.3 at 5.1 eV.", "Light of 589 nm lies above the direct gap, so the index there is the real part of a complex one, which we haven't tested and which can change fast with the wavelength. The mean index rises by 0.2580 from 656 to 486 nm, for an Abbe number of 5.0, which doesn't count, since the crystal absorbs at or near those wavelengths.", "Sunlight (AM1.5G) offers 52.6 mA/cm² above the band gap of 0.84 eV, of which a film 500 nm thick on a mirror, with no reflection at its front, absorbs 40.5 by direct transitions. With only the radiative loss of a perfect absorber with that gap, a film's efficiency would be 20.3%. That is as uncertain as the absorption near the edge.", "The shift exceeds the gap that it corrects, so the strength of the absorption near the edge is uncertain. Where that absorption is strong, the index is uncertain too, even at long wavelengths. In a magnet one shift for all transitions is crude, and those within an ion's own shell, which colour many such crystals, are missing. Its magnetic order, with its orbitals, has less symmetry than the given structure, and so adds to any difference between polarisations. Domains, or warmth, would average that part out. With Np, spin–orbit coupling could lower the edge by anything from almost nothing to about 1.2 eV, and no value from this spectrum is corrected for that. If p, d or f levels of Np form a band edge, spin–orbit coupling mixes them, which can brighten a weak or forbidden transition, though not one that parity forbids, and can shrink the spread between polarisations. r²SCAN misplaces the f levels of Np, so the transitions from or to them are unreliable.", "The remaining notes are on the crystal's structure and ground state.", "The gap depends on the magnetic order: on the k-points of the final runs in r²SCAN, an order with opposed spins at +10.3 meV per Cr or Np atom has a gap about 0.3 eV wider than the given order's."]}, "run_times": {"this_property": ["HSE06 single point with band energies, 2 runs (12 atoms, 3×3×3 k-mesh, bands at 12 k-points, spin-polarised): 8.1 to 17 min each on 16 vCPUs (Intel Xeon).", "PBEsol+U single point, 6 runs (12 atoms, 18 k-points, spin-polarised): 22 s to 8.7 min each on 4 vCPUs (Intel Xeon), summing to 12 min.", "PBEsol+U search for the lowest filling of the orbitals (12 atoms, 18 k-points, spin-polarised, light settings): 14 min on 4 vCPUs (Intel Xeon).", "r²SCAN single point with independent-particle optics, 2 runs (12 atoms, 180 k-points, spin-polarised): 8.8 min (1 k-point for the optics, 45 empty bands) and 29 min (81 empty bands, k·p interpolation between the k-points) on 16 vCPUs (Intel Xeon).", "Together these used 19 vCPU-hours."]}}